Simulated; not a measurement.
{"title": "Cl• breaking the Si–Ge dimer bond of (*Ge)(*GeCl)(*Si)SiCl, from the Si side, on Si₀.₅Ge₀.₅(100)-(2×1), with one Cl on each dimer atom", "sort": "a radical's attack on a dimer bond", "process": "chemical etching, by neutral molecules or atoms in a vacuum, with no ions, light or solvent", "equation": "(*Ge)(*GeCl)(*Si)SiCl + Cl(g) → (*Ge)(*Si)SiCl₂ + *GeCl•", "notation": "A star marks an atom that is bound to the rest of the solid, a dot a dangling bond, and (g) one molecule or atom in the gas.", "surface": "Si₀.₅Ge₀.₅(100)-(2×1), with one Cl on each dimer atom.", "molecules": ["Cl, chlorine atom"], "series": [{"series": "A radical breaks one of a surface atom's bonds (the surface: Si₀.₅Ge₀.₅(100)-(2×1), with one Cl on each dimer atom; the site: 1; the bond: to *GeCl (a dimer bond); the atom's end groups: Cl; the atom's bonds to the solid: 3; the atom that the radical attacks: the reacting one)", "what_changes": "the etchant", "here": "Cl"}, {"series": "A radical breaks one of a surface atom's bonds (the etchant: Cl; the surface: Si₀.₅Ge₀.₅(100)-(2×1), with one Cl on each dimer atom; the site: 1; the atom's end groups: Cl; the atom's bonds to the solid: 3; the atom that the radical attacks: the reacting one; the kind of bond: one to the solid)", "what_changes": "the bond", "here": "to *GeCl (a dimer bond)"}, {"series": "A radical breaks one of a surface atom's bonds (the etchant: Cl; the atom's end groups: Cl; the atom's bonds to the solid: 3; the atom that the radical attacks: the reacting one; the kind of bond: one to the solid)", "what_changes": "the surface and its site, and where an atom has unlike bonds the one that breaks", "here": "Si₀.₅Ge₀.₅(100)-(2×1), with one Cl on each dimer atom; site 1; (*Ge)(*GeCl)(*Si)SiCl; bond to *GeCl (a dimer bond)"}, {"series": "A radical breaks one of a surface atom's bonds (the etchant: Cl; the surface: Si₀.₅Ge₀.₅(100)-(2×1), with one Cl on each dimer atom; the site: 1; the atom's end groups at first: Cl; the atom that the radical attacks: the reacting one; the kind of bond: one to the solid; the earlier steps' gas: Cl₂)", "what_changes": "the number of earlier steps on that atom, and where an atom has unlike bonds the one that breaks", "here": "0, (*Ge)(*GeCl)(*Si)SiCl, bond to *GeCl (a dimer bond)"}, {"series": "A radical breaks one of a surface atom's bonds (the etchant: X; the surface: Si₀.₅Ge₀.₅(100)-(2×1), with one X on each dimer atom; the site: atom 49, (*Ge)(*GeX)(*Si)SiX; the bond: to *GeX (a dimer bond); the atom's end groups: X; the atom's bonds to the solid: 3; the atom that the radical attacks: the reacting one)", "what_changes": "the halogen X", "here": "Cl"}], "method": {"slab": "The slab was cut from the bulk crystal, with 7 atomic layers and an H-capped back. The lowest 2 layers and their H are held. For this record DFT relaxed all but the 32 held atoms of the slab's 80 (Ge₂₈Si₂₈H₁₆Cl₈), in a periodic cell of 11.07 by 11.07 Å at 90° (1.22 nm²) that is 27.5 Å high.", "dft": "Plane-wave PAW DFT, with a cutoff of 510 eV (around which the plane waves fade out), a 2×2 mesh of k-points shifted from Γ by 0.5 and 0.5 of a step, Gaussian smearing of 0.01 eV and a dipole correction. Each gas is one molecule in a box, at the same cutoff. Structures were converged on r²SCAN+rVV10's own forces, to 0.03 eV/Å unless a doubt says otherwise, by our optimiser, in which a learned potential only chooses the next point. Each energy is then a single point with a search for lower electronic states, magnetic ones included. The values in HSE06-D3(BJ), rev-vdW-DF2 and RPBE are such single points on r²SCAN+rVV10's structures, and not those methods' own minima or saddles. RPBE has no dispersion term, so can put a state that dispersion binds, as it does a large adsorbed molecule, far too high.", "search": "Paths were searched with the potential PET-MAD (PET-MAD-S 1.6, learned from r²SCAN without spin), with D3(BJ) added. From 1 choice of reacting atoms it relaxed 95 poses with the bonds half made, tried to climb from 2 of them to saddles, and drove the bonds from 10 other starts, and found 10 paths, repeats included. The lowest paths, if any, were then tried in DFT. A lower path, or another reaction altogether, may exist. Any barrier between the gas and the path's start wasn't searched for in DFT. Beside those counts, a second search from 21 new starts, with another learned potential, offered DFT two further paths. Paths that begin after some other reaction were refused. The lowest product was also sought by a second search, from new starts. Products with no other broken bond were also sought from every side of the bond. DFT also relaxed 2 adsorbed forms that an earlier search had met on this surface, for this step or another. That gave the adsorbed complex. DFT's best path from those searches strayed from the named mechanism, with its top at -1.18 eV from the reactants apart in r²SCAN+rVV10. In a further try DFT led the etchant to the bond along 5 open lines, which PET-MAD had helped to choose. On a line, one of the etchant's atoms was held near points 0.2 Å apart while the rest relaxed roughly, and was then let go. Saddles were sought freely from the humps of any line that ended as asked. Of 5 starts, 5 gave the step's new bonds with no other change, and none took the etchant to another atom or bond. The path that is given came from that try.", "clusters": "A value “on a cluster” is the slab's in HSE06-D3(BJ), plus the named method's less HSE06-D3(BJ)'s on H12Cl3Ge5Si4, which is cut from each structure around the reacting atoms, with H on its 12 cut bonds. A gas is its own cluster. Those runs are the DFT code's, all-electron and scalar-relativistic, with the functionals in x2c-TZVPPall with added diffuse functions, and with no counterpoise correction. Whatever the cluster leaves out, such as most of a molecule's binding by dispersion, stays the hybrid's. As a test of the cut, the change from r²SCAN+rVV10 to HSE06-D3(BJ) in the reaction energy differs by 0.03 eV between cluster and slab, or 1% of that value.", "zero_point_terms": "They are harmonic, from the vibrations of 9 atoms at and around the reacting bonds, with all the others held.", "warnings": "The optimiser's points go through the program's interface for dynamics, which can warn of a trajectory's energy whenever the search jumps to an unrelated structure. A real change of electronic state at a given structure shows against its single point, and is then listed as a doubt."}, "known_errors": ["For five abstractions of H from silanes and germane by H or Br atoms in the gas, whose measured activation energies are 0.03 to 0.22 eV, r²SCAN+rVV10 and HSE06-D3(BJ) gave no barrier, and CCSD(T) on r²SCAN+rVV10's paths was 67% too low, so all missed our mark. The highest step of one atom's removal didn't predict the measured activation energies of eight whole etches of Si and SiO₂, and missed our mark. Three of those, all by halogens or their atoms, had a stage for which no path to a stable product was found, and the other five were off by 0.8 eV on average (about 80%).", "In a random 44 steps with a whole barrier, a harder search from another seed moved that by a mean 0.04 eV (3%), and lowered no highest saddle by over 0.05 eV, but in two it found only a barrier 0.3 or 0.5 eV (5 or 48%) higher. Of eight with a partial or stray path, it lowered one by 1.05 eV (75% of those barriers' mean). Of 11 with no barrier, it gave a saddle in one. ", "Energies are electronic ones, extrapolated to no smearing, with no zero-point, thermal or entropy terms and no spin–orbit coupling. They hold for this slab and coverage, and the slab's size wasn't varied for this case."], "doubts": ["Semilocal DFT spreads an unpaired electron too widely, which usually lowers a radical's barriers, and can remove them.", "Spin–orbit coupling is left out. It lowers a free halogen atom more than a bound one, so energies from the gas are too low, slightly for Cl and most for I.", "The alloy is one random arrangement, with each layer half Ge and every dimer Si–Ge, whereas Ge gathers at a real face.", "Some of these results are doubtful; see the notes after them."], "reacting_bonds": {"mechanism_searched": "The radical binds to the reacting Si atom, and the bond parts. An attack on the bond's other atom is another step.", "site_and_mechanism": "directly", "bonds_to_form": ["Si49–Cl81"], "bonds_to_break": ["Si49–Ge52"]}, "outcome": "No barrier was found along this path. DFT followed it to the reacted state. It starts 0.20 eV below the reactants apart, with the gas's nearest atom 3.6 Å from one of the surface's. The etchant was led in along one line, and was let go 2.6 Å from the atom at which it was aimed. From any point to a later one the energy rose by no more than 0.01 eV. The gas can also stay whole, as the adsorbed complex, and the barrier from that is unknown. A free etchant may well be drawn to another atom first.", "values": [{"quantity": "barrier from the path's start to its end", "definition": "No saddle was found, in r²SCAN+rVV10. The other methods didn't test that.", "eV": {"r²SCAN+rVV10": 0.0}}, {"quantity": "adsorption energy", "definition": "The energy of the adsorbed complex less that of the reactants apart. It's negative where the gas binds, before it reacts. Only places near the reacting sites were searched.", "eV": {"r²SCAN+rVV10": -0.42, "HSE06-D3(BJ)": -0.26, "rev-vdW-DF2": -0.58, "RPBE": 0.11, "ωB97M-V on a cluster": -0.18}, "agreement": "The slab's 3 methods with dispersion agree on the sign, and span 0.32 eV, or 76% of r²SCAN+rVV10's value. RPBE, without dispersion, has the opposite sign to r²SCAN+rVV10.", "zero_point_term_to_add_eV": {"r²SCAN+rVV10": 0.01}}, {"quantity": "reaction energy", "definition": "The energy of the path's end less that of the reactants apart. It's negative where the step releases energy. The product is the minimum in which this path ends, and may not be the lowest.", "eV": {"r²SCAN+rVV10": -1.91, "HSE06-D3(BJ)": -1.87, "rev-vdW-DF2": -1.91, "RPBE": -1.1, "ωB97M-V on a cluster": -1.92}, "agreement": "The slab's 3 methods with dispersion agree on the sign, and span 0.04 eV, or 2% of r²SCAN+rVV10's value. RPBE, without dispersion, has the same sign as r²SCAN+rVV10.", "zero_point_term_to_add_eV": {"r²SCAN+rVV10": 0.03}}], "notes": ["A separate search over sites and conformers found no product of this equation alone that lies more than 0.05 eV below this path's."], "states": {"about": "All of these are r²SCAN+rVV10's, unless a key names another method. An atom's number is its place in the cell, and a bonded neighbour is any atom within about 1.3 times the sum of the covalent radii, which at a saddle can be a mere contact. Energies count from the surface before the step, with any arriving gas far away. Bader's charges are left out where their basins were doubtful, and on a slab with covalent bonds between like atoms, where their signs can mislead. Löwdin's are on another scale, and are too positive by the electrons that their orbitals miss, as their mean shows. Atoms' moments are Hirshfeld's. A slab's gap and edges are those of the whole thin slab at its k-points, surface states and underside included, so they aren't the material's own. Those points omit Γ, so they can overstate even the slab's gap, and serve only to compare states. The dipole is the whole cell's, and is positive where its positive end is on top.", "in_order": [{"state": "the surface before the step", "is": "a minimum", "lengths_Å": {"Si49–Ge52": 2.47}, "bonded_neighbours_Å": {"Si49": "Cl73 2.05, Si42 2.36, Ge41 2.39, Ge52 2.47", "Ge52": "Cl76 2.16, Ge44 2.44, Ge45 2.45, Si49 2.47"}, "loewdin_charges_e": {"Si49": 0.42, "Ge52": 0.29, "mean of all atoms": 0.04}, "gap_eV": {"r²SCAN+rVV10": 1.48, "HSE06-D3(BJ)": 1.89}, "band_edges_from_the_vacuum_eV": {"r²SCAN+rVV10": {"highest_filled": -6.31, "lowest_empty": -4.83}, "HSE06-D3(BJ)": {"highest_filled": -6.61, "lowest_empty": -4.71}}, "dipole_e_Å": -0.9}, {"state": "the arriving gas", "is": "an atom of Cl", "bonded_neighbours_Å": {"Cl81": "none"}, "loewdin_charges_e": {"Cl81": 0.01, "mean of all atoms": 0.01}, "moments_muB": {"molecule": 1.0, "Cl81": 1.0}}, {"state": "the adsorbed complex", "is": "a minimum off the path, the lowest that was found with the gas whole, which may lie at another site", "energy_eV": -0.42, "lengths_Å": {"Cl81–Cl76": 2.84, "Cl81–Cl74": 2.94}, "bonded_neighbours_Å": {"Cl74": "Ge50 2.18", "Cl76": "Ge52 2.19", "Cl81": "none"}, "loewdin_charges_e": {"Cl74": -0.15, "Cl76": -0.12, "Cl81": -0.21, "mean of all atoms": 0.04}, "moments_muB": {"cell": 1.0, "Cl81": 0.61, "Cl76": 0.18, "Cl74": 0.14}, "gap_eV": {"r²SCAN+rVV10": 0.09, "HSE06-D3(BJ)": 0.61}, "dipole_e_Å": -0.97}, {"state": "the path's start", "is": "no minimum, but the outer end of the line along which the etchant was led", "energy_eV": -0.2, "lengths_Å": {"Si49–Cl81": 5.02, "Si49–Ge52": 2.47}}, {"state": "the path's end", "is": "a minimum", "energy_eV": -1.91, "lengths_Å": {"Si49–Cl81": 2.07, "Si49–Ge52": 3.44}, "bonded_neighbours_Å": {"Si49": "Cl73 2.05, Cl81 2.07, Si42 2.36, Ge41 2.40", "Ge52": "Cl76 2.15, Ge44 2.42, Ge45 2.43", "Cl81": "Si49 2.07"}, "loewdin_charges_e": {"Si49": 0.66, "Ge52": 0.3, "Cl81": -0.14, "mean of all atoms": 0.04}, "moments_muB": {"cell": 1.0, "Ge52": 0.41}, "gap_eV": {"r²SCAN+rVV10": 0.82, "HSE06-D3(BJ)": 1.18}, "dipole_e_Å": -0.87}]}, "structures": {"about": "Positions in Å of the reacting groups and the atoms that hold them, with the vacuum along +z. The minima and saddles are r²SCAN+rVV10's. The slab is periodic in its plane, so two bonded atoms may be printed a cell apart.", "the path's start": "Ge41 4.22 4.10 13.93; Si42 6.97 6.85 13.85; Ge44 6.83 1.41 13.93; Ge45 9.65 4.23 13.86; Si49 6.04 5.09 15.12; Ge52 7.76 3.33 15.13; Cl73 5.55 5.62 17.04; Cl76 8.27 2.85 17.18; Cl81 5.39 3.16 19.71", "the path's end": "Ge41 4.24 4.08 13.96; Si42 6.98 6.85 13.85; Ge44 6.82 1.34 13.89; Ge45 9.71 4.23 13.84; Si49 5.62 5.55 15.26; Ge52 7.99 3.07 15.11; Cl73 4.31 6.91 16.07; Cl76 8.73 2.35 17.00; Cl81 6.45 4.83 17.01"}, "notes_on_the_results": {"doubts": ["In the adsorbed complex the gas has no covalent bond to the surface, but has taken 0.3 of an electron from it by Bader's charges, and the gap is only 0.09 eV. Semilocal DFT favours such a transfer, so that state is probably too low."]}, "run_times": ["search for the step's paths with the learned potential PET-MAD and D3(BJ) (81 atoms): 626 s on 16 vCPUs (AMD EPYC).", "starts for a second search with the learned potential PET-MAD and D3(BJ) (81 atoms): 330 s on 8 vCPUs (AMD EPYC).", "searches for saddles and their ends with a learned potential, and not DFT (81 atoms): 92 s on one shared H100.", "single points on a second search's paths with the learned potential PET-MAD and D3(BJ) (81 atoms): 58 s on 4 vCPUs (AMD EPYC).", "r²SCAN+rVV10 relaxation, with the learned potential PET-MAD choosing the steps, 7 runs (80 to 81 atoms): 54 to 759 s each on 16 vCPUs (AMD EPYC, Intel Xeon, Intel Xeon 6975P-C).", "r²SCAN+rVV10 single point, with a search for lower electronic states, 14 runs (80 to 81 atoms): 100 to 2,283 s each on 16 vCPUs (AMD EPYC, AMD EPYC 9755, Intel Xeon, Intel Xeon 6975P-C).", "r²SCAN+rVV10 relaxation of a molecule in the DFT code, with the learned potential PET-MAD choosing the steps (1 atoms): 75 s on 8 vCPUs (AMD EPYC).", "r²SCAN+rVV10 single point of a molecule in the DFT code, with a search for lower electronic states (1 atoms): 127 s on 8 vCPUs (AMD EPYC).", "r²SCAN+rVV10 search for saddles and their ends in the DFT code, with the learned potential PET-MAD choosing the steps (81 atoms): 11,108 s on 16 vCPUs (Intel Xeon).", "search for the lowest product with the learned potential PET-MAD and D3(BJ) (81 atoms): 128 s on 16 vCPUs (Intel Xeon).", "first guesses at the step's saddles with the learned potential PET-MAD and D3(BJ) (81 atoms): 148 s on 16 vCPUs (Intel Xeon).", "relaxations with a learned potential, and not DFT (81 atoms): 26 s on one shared H100.", "checks of the proposed structures with the learned potential PET-MAD and D3(BJ) (81 atoms): 20 s on 8 vCPUs (AMD EPYC).", "rev-vdW-DF2 single point of a molecule in the DFT code, with a search for lower electronic states (1 atoms): 102 s on 8 vCPUs (AMD EPYC).", "RPBE single point of a molecule in the DFT code, with a search for lower electronic states (1 atoms): 35 s on 8 vCPUs (AMD EPYC).", "HSE06-D3(BJ) single point of a molecule in the DFT code, with a search for lower electronic states (1 atoms): 33 s on 8 vCPUs (AMD EPYC).", "rev-vdW-DF2 single point, with a search for lower electronic states, 2 runs (80 to 81 atoms): 73 to 199 s each on 16 vCPUs (AMD EPYC, Intel Xeon 6975P-C).", "RPBE single point, with a search for lower electronic states, 2 runs (80 to 81 atoms): 45 to 183 s each on 16 vCPUs (AMD EPYC, AMD EPYC 9755).", "HSE06-D3(BJ) single point, with a search for lower electronic states (80 atoms): 18 s on one H200.", "rev-vdW-DF2 single points on 4 structures in the DFT code, with a search for lower electronic states (81 atoms): 665 s on 16 vCPUs (Intel Xeon 6975P-C).", "RPBE single points on 4 structures in the DFT code, with a search for lower electronic states (81 atoms): 741 s on 16 vCPUs (AMD EPYC 9755).", "HSE06-D3(BJ) single points on 4 structures in the DFT code, with a search for lower electronic states (81 atoms): 5,346 s on 16 vCPUs (AMD EPYC 9755).", "r²SCAN+rVV10 force constants by finite differences in the DFT code, 7 runs (80 to 81 atoms): 515 to 2,890 s each on 16 vCPUs (AMD EPYC, AMD EPYC 9755, Intel Xeon, Intel Xeon 6975P-C).", "r²SCAN+rVV10 force constants by finite differences in the DFT code (1 atoms): 80 s on 8 vCPUs (AMD EPYC).", "HSE06-D3(BJ) single point, with a search for lower electronic states (81 atoms): 22 s on one H100.", "search for open lines to the bond with the learned potential PET-MAD and D3(BJ) (81 atoms): 823 s on 16 vCPUs (AMD EPYC).", "r²SCAN+rVV10 search for a direct attack in the DFT code, with the learned potential PET-MAD choosing the steps, 5 runs (81 atoms): 1,576 to 5,212 s each on 16 vCPUs (AMD EPYC, Intel Xeon).", "search for an intact product with the learned potential PET-MAD and D3(BJ) (81 atoms): 382 s on 16 vCPUs (AMD EPYC).", "rev-vdW-DF2 single points on 2 structures in the DFT code, with a search for lower electronic states (81 atoms): 370 s on 16 vCPUs (AMD EPYC 9755).", "RPBE single points on 2 structures in the DFT code, with a search for lower electronic states (81 atoms): 327 s on 16 vCPUs (AMD EPYC 9755).", "HSE06-D3(BJ) single points on 2 structures in the DFT code, with a search for lower electronic states (81 atoms): 46 s on one H100.", "single points of a molecule or a capped cluster in HSE06-D3(BJ), ωB97M-V, r²SCAN+rVV10, in a triple-zeta basis, in the DFT code, 4 runs (1 to 24 atoms): 4 to 312 s each on 8 vCPUs (AMD EPYC, AMD EPYC 9755)."]}